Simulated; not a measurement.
{"formula": "Y3O4Br", "space_group": "Cmcm", "property": "electronic permittivity and Born charges", "method": {"name": "HSE06 perturbation theory, with the ions held, on the structure from r²SCAN", "program": "dft", "known_error": "In our tests of HSE06 on 19 crystals without moments, the electronic permittivity was typically 2% from the measured one, and at worst 35% too low."}, "notes": ["The indices and the reflectance, at normal incidence, hold well below the gap and above the vibrations, and the polarisability is by Clausius and Mossotti's relation. A single permittivity is a mean over directions, and the single index and the reflectance follow from the mean electronic permittivity. The principal indices are listed lowest first, and the birefringence is their spread.", "Tensors have x along a and y in the plane of a and b, and a Born tensor is that of the atom at its site's listed position, with a row for each direction of the field. An element's sites are numbered in the structure's order.", "The structure's stability wasn't tested in HSE06.", "The remaining notes are on the crystal's structure and ground state.", "The gap in r²SCAN is typically 20 to 30% too narrow, by our tests."], "structure": {"cell": {"a": 4.064, "b": 11.721, "c": 11.616}, "sites": [["Y", "4c", 0, 0.3819, 0.25], ["Y", "8f", 0, 0.3141, 0.603], ["O", "4c", 0, 0.5666, 0.25], ["O", "4c", 0, 0.809, 0.25], ["O", "8f", 0, 0.27, 0.0896], ["Br", "4a", 0, 0, 0]], "relaxed_in": "r²SCAN", "starting_structure": "a calculated one from the Materials Project"}, "values": {"electronic_permittivity": 3.62, "refractive_index": 1.9, "principal_refractive_indices": [1.894, 1.905, 1.913], "birefringence": 0.018, "reflectance_below_the_gap": 0.097, "electronic_polarisability_Å3_per_formula_unit": 15.4, "electronic_permittivity_tensor": [[3.66, 0, 0], [0, 3.59, 0], [0, 0, 3.63]], "born_charges_e": [{"site": "Y1", "mean": 3.7, "tensor": [[3.74, 0, 0], [0, 3.88, 0], [0, 0, 3.49]]}, {"site": "Y2", "mean": 3.68, "tensor": [[3.71, 0, 0], [0, 3.37, 0.16], [0, 0.08, 3.97]]}, {"site": "O1", "mean": -2.47, "tensor": [[-1.3, 0, 0], [0, -3.29, 0], [0, 0, -2.82]]}, {"site": "O2", "mean": -2.39, "tensor": [[-2.75, 0, 0], [0, -1.99, 0], [0, 0, -2.43]]}, {"site": "O3", "mean": -2.46, "tensor": [[-2.78, 0, 0], [0, -1.99, -0.14], [0, -0.16, -2.59]]}, {"site": "Br", "mean": -1.3, "tensor": [[-1.54, 0, 0], [0, -1.35, -0.19], [0, -0.23, -1.01]]}]}, "ground_state": {"method": "r²SCAN", "program": "dft", "energy_above_hull_meV_per_atom": 0, "magnetic_order": "none"}, "run_times": {"this_property": ["HSE06 single point (16 atoms, 12 k-points): 11 s on 16 vCPUs (AMD EPYC).", "HSE06 DFPT permittivity and Born charges with their ground state (16 atoms, 12 k-points, further k-points of its own for the field's response): 59 s on 16 vCPUs (AMD EPYC).", "Together these used 19 vCPU-minutes."]}}